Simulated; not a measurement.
{"material": "amorphous Al₆₀La₄₀ oxide", "family": "amorphous high-κ oxides", "design": {"base": "La", "second": "Al", "second_percent": 60, "third": null, "third_percent": 0, "fourth": null, "fourth_percent": 0, "nitrogen": 0}, "nominal_atomic_percent": {"Al": 24.0, "La": 16.0, "O": 60.0}, "method": "One cell of this glass, which learned potentials quenched from the melt and DFT then relaxed. One cell's values scatter about the glass's. Springs kept the hot anions from pairing. So fast a quench leaves more disorder than a real glass has, and the composition may really crystallise or unmix. VASP then calculated the cells in r²SCAN+rVV10 at one k-point, without spin. A cell counts as relaxed if no force is over 0.15 eV/Å. A learned potential proposes how the ions follow a strain or a field, and directions in which it slides are pinned. That can leave one cell's modulus a fifth too high. The moduli are Voigt's averages, an upper bound. Neighbours are counted within 1.32 times the cation's usual distance to its three nearest anions, and their means are over the cations. The mean bond length averages each kind of bond's median. The formation energy is from the elements' crystals and molecules, whose runs had their own cutoff and k-meshes, with no correction. The electrons' responses are plain r²SCAN's. The spectrum is of independent electrons on a finer mesh, with the empty bands raised by HSE06's shift. Tauc's line is fitted where α is 30,000 to 200,000 per cm, and no gap is given where it ends well below the cells' lowest transitions. The index is at 633 nm, from ε∞ in a finite field, with that spectrum's dispersion.", "check_against_measurements": {"summary": "Against measurements on dense films and bulk glasses of oxides and oxynitrides, this method's mean error, and its root-mean-square error in a change, were: density 1% low and 5% (45 cases); Young's modulus 18% low and 21% (29 cases); index 1% high and 3% (34 cases); dielectric constant κ 3% low and 37% (76 cases); Tauc gap 13% low and 23% (31 cases, and 1 with no value). Over amorphous materials of all sorts, they were 1% high and 2% for 50 bond lengths, and 1% high and 13% for 53 coordination numbers. No formation energy or thermal conductivity was compared.", "properties": {"density": {"bar": "met", "least_change_taken_as_resolved": "12%"}, "Young's modulus": {"bar": "missed, with an error in a change of 21% (23% among films), against a bar of 11% and 64% for predicting no change", "least_change_taken_as_resolved": "26%"}, "refractive index": {"bar": "missed, with an error in a change of 4.1% among films, against a bar of 3.5% and 19% for predicting no change", "least_change_taken_as_resolved": "7%"}, "dielectric constant κ": {"bar": "missed, with an error in a change of 37% (45% among films), against a bar of 15% and 90% for predicting no change", "least_change_taken_as_resolved": "57%"}, "Tauc gap": {"bar": "missed, with an error in a change of 23%, against a bar of 9% and 39% for predicting no change", "least_change_taken_as_resolved": "26%"}, "mean bond length": {"bar": "missed, with an error in a change of 2.7% among films, against a bar of 2% and 22% for predicting no change", "least_change_taken_as_resolved": "4%"}, "mean coordination number": {"bar": "missed, with an error in a change of 13% (15% among films), against a bar of 10% and 69% for predicting no change", "least_change_taken_as_resolved": "17%"}}}, "atoms_in_the_cell": {"Al": 24, "La": 16, "O": 60}, "density_g_per_cm3": 4.65, "youngs_modulus_gpa": 109.668, "mean_coordination": 5.275, "mean_bond_length_angstrom": 2.166, "formation_energy_ev_per_atom": -3.475, "static_dielectric_constant": 13.695, "refractive_index": 1.843, "tauc_gap_ev": 5.888, "bulk_modulus_gpa": 92.016, "shear_modulus_gpa": 42.136, "electronic_dielectric_constant": 3.326, "hse06_gap_between_levels_at_gamma_ev": 5.452, "failures": [], "structure_from_the_learned_potential": {"cubic_cell_side_angstrom": 11.103, "positions_angstrom": {"Al": [[4.845, 10.187, 2.86], [6.586, 4.623, 5.992], [2.744, 5.259, 3.9], [6.913, 7.743, 5.045], [5.525, 1.806, 0.915], [3.684, 5.035, 7.209], [5.347, 4.379, 2.923], [1.549, 10.099, 3.576], [9.499, 8.603, 8.993], [8.83, 5.651, 4.306], [0.013, 4.093, 3.305], [8.325, 10.249, 6.694], [9.982, 2.012, 9.826], [10.694, 6.984, 6.499], [10.026, 8.381, 3.688], [0.527, 4.269, 0.073], [5.059, 6.624, 9.026], [4.216, 10.575, 7.99], [8.711, 2.134, 7.037], [3.0, 0.663, 5.602], [4.797, 7.3, 2.866], [8.174, 0.578, 1.012], [7.801, 9.897, 3.029], [6.771, 8.735, 8.112]], "La": [[2.554, 1.805, 2.204], [2.59, 1.954, 9.401], [0.979, 7.048, 1.817], [7.861, 7.231, 1.082], [8.881, 5.534, 8.891], [0.648, 10.745, 7.417], [3.744, 4.96, 0.204], [8.434, 3.651, 1.432], [1.781, 7.559, 9.194], [10.261, 0.97, 4.274], [3.082, 8.089, 5.557], [0.956, 3.629, 6.381], [3.969, 9.648, 10.968], [6.116, 2.842, 8.988], [6.313, 1.636, 4.414], [0.384, 10.565, 0.166]], "O": [[2.238, 1.55, 6.936], [5.129, 8.711, 1.888], [10.795, 5.345, 7.15], [6.303, 10.482, 3.775], [3.84, 10.341, 6.299], [5.248, 7.553, 4.563], [5.278, 4.365, 7.086], [7.738, 3.555, 6.75], [9.156, 7.462, 10.259], [5.349, 9.474, 8.73], [1.326, 5.814, 10.836], [3.858, 6.76, 7.684], [11.064, 9.283, 9.257], [1.037, 5.4, 3.731], [9.481, 7.52, 7.633], [1.447, 11.023, 5.063], [1.912, 3.253, 0.344], [0.292, 1.096, 9.328], [6.014, 2.988, 2.12], [10.407, 3.718, 10.067], [6.996, 1.495, 0.074], [3.99, 1.425, 4.383], [9.442, 10.044, 3.629], [9.651, 1.213, 0.288], [0.83, 0.118, 2.46], [7.78, 8.179, 3.582], [6.692, 7.081, 8.605], [5.18, 4.963, 9.613], [3.577, 4.139, 2.836], [9.933, 6.993, 4.849], [1.108, 7.882, 6.796], [7.788, 0.791, 6.26], [7.869, 5.058, 10.945], [7.493, 6.08, 5.495], [2.965, 5.211, 5.609], [6.022, 4.043, 4.466], [5.443, 5.894, 2.028], [4.023, 7.277, 10.315], [4.691, 1.106, 8.466], [8.198, 1.233, 2.713], [2.73, 10.03, 8.83], [4.769, 0.423, 1.693], [10.353, 1.986, 6.475], [9.953, 10.213, 6.201], [3.128, 6.857, 3.214], [10.78, 4.399, 1.615], [9.985, 7.76, 2.021], [7.868, 9.978, 1.266], [2.543, 4.149, 8.198], [9.661, 4.082, 4.274], [0.739, 8.587, 3.762], [0.866, 2.651, 3.773], [2.453, 0.421, 0.18], [8.171, 5.556, 2.686], [4.512, 2.666, 10.903], [8.215, 9.745, 8.466], [3.264, 9.8, 3.487], [1.845, 8.669, 0.318], [8.583, 2.097, 8.78], [7.091, 8.954, 6.338]]}}, "structure_relaxed_by_dft": {"cubic_cell_side_angstrom": 11.1, "positions_angstrom": {"Al": [[4.876, 10.142, 2.882], [6.641, 4.677, 6.027], [2.767, 5.249, 3.868], [6.941, 7.823, 5.02], [5.533, 1.795, 0.968], [3.695, 5.04, 7.197], [5.436, 4.372, 2.963], [1.561, 10.071, 3.563], [9.434, 8.536, 9.028], [8.816, 5.66, 4.239], [11.089, 4.092, 3.25], [8.251, 10.332, 6.772], [10.0, 2.014, 9.815], [10.687, 6.998, 6.471], [10.019, 8.392, 3.683], [0.531, 4.284, 0.044], [5.001, 6.644, 9.023], [4.188, 10.543, 8.024], [8.698, 2.202, 7.062], [2.959, 0.626, 5.63], [4.82, 7.288, 2.843], [8.182, 0.549, 0.969], [7.897, 10.106, 3.067], [6.737, 8.691, 8.107]], "La": [[2.569, 1.808, 2.196], [2.615, 1.995, 9.39], [0.984, 7.066, 1.809], [7.849, 7.445, 1.162], [8.908, 5.433, 8.754], [0.62, 10.691, 7.449], [3.739, 4.996, 0.278], [8.389, 3.646, 1.315], [1.783, 7.578, 9.193], [10.294, 1.002, 4.305], [3.059, 8.071, 5.532], [0.981, 3.629, 6.354], [3.965, 9.67, 10.983], [6.179, 2.923, 9.131], [6.209, 1.606, 4.443], [0.41, 10.582, 0.175]], "O": [[2.195, 1.501, 6.963], [5.197, 8.695, 1.868], [10.811, 5.354, 7.11], [6.309, 10.443, 3.827], [3.822, 10.32, 6.324], [5.279, 7.584, 4.525], [5.292, 4.371, 7.051], [7.839, 3.745, 6.933], [9.014, 7.354, 10.255], [5.317, 9.419, 8.752], [1.32, 5.836, 10.824], [3.81, 6.778, 7.673], [10.993, 9.229, 9.324], [1.062, 5.371, 3.653], [9.477, 7.512, 7.623], [1.427, 10.969, 5.071], [1.915, 3.282, 0.365], [0.309, 1.075, 9.351], [6.077, 2.954, 2.174], [10.458, 3.722, 9.985], [6.972, 1.447, 0.09], [3.924, 1.419, 4.415], [9.568, 10.086, 3.631], [9.643, 1.285, 0.316], [0.874, 0.121, 2.455], [7.892, 8.301, 3.612], [6.645, 7.021, 8.555], [4.969, 4.965, 9.554], [3.666, 4.111, 2.882], [9.955, 6.975, 4.811], [1.083, 7.925, 6.785], [7.713, 0.89, 6.297], [7.647, 4.43, 10.518], [7.504, 6.137, 5.441], [2.978, 5.27, 5.582], [6.175, 4.027, 4.486], [5.509, 5.881, 2.037], [4.016, 7.309, 10.343], [4.652, 1.05, 8.585], [8.143, 1.019, 2.738], [2.689, 9.954, 8.833], [4.786, 0.417, 1.756], [10.328, 2.059, 6.471], [9.872, 10.303, 6.256], [3.152, 6.827, 3.135], [10.725, 4.384, 1.557], [10.008, 7.845, 1.983], [7.933, 9.943, 1.264], [2.509, 4.129, 8.109], [9.627, 4.08, 4.212], [0.767, 8.548, 3.768], [0.865, 2.662, 3.742], [2.485, 0.436, 0.17], [8.203, 5.62, 2.585], [4.51, 2.705, 11.01], [8.164, 9.708, 8.516], [3.283, 9.76, 3.483], [1.851, 8.699, 0.351], [8.599, 2.005, 8.785], [7.071, 9.0, 6.353]]}}, "run_times": ["melt and quench on the learned potential PET-MAD-S 1.6 (with VASP's single points, to correct its pressure), 6 runs (100 atoms): 3,745 to 7,754 s each on 4 vCPUs (AMD EPYC, Intel Xeon).", "r²SCAN+rVV10 relaxation in VASP, 6 runs (100 atoms): 420 to 1,288 s each on 16 vCPUs (AMD EPYC, Intel Xeon).", "r²SCAN response to a field in VASP, 4 runs (100 atoms): 1,609 to 2,269 s each on 16 vCPUs (AMD EPYC).", "r²SCAN+rVV10 force constants in VASP, 4 runs (100 atoms): 622 to 1,197 s each on 16 vCPUs (AMD EPYC, Intel Xeon).", "r²SCAN+rVV10 elastic constants in VASP, 6 runs (100 atoms): 1,214 to 2,433 s each on 16 vCPUs (AMD EPYC, Intel Xeon).", "HSE06 levels in VASP, 4 runs (100 atoms): 202 to 430 s each on 16 vCPUs (AMD EPYC, Intel Xeon).", "r²SCAN optical spectrum in VASP, 4 runs (100 atoms): 688 to 1,226 s each on 16 vCPUs (AMD EPYC)."]}